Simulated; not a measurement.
{"formula": "MnFeAl2", "space_group": "Pmmm", "property": "magnetic moments under pressure", "method": {"name": "r²SCAN, from cells of slightly less and more volume with the shape and atoms relaxed, at 0 K", "program": "dft", "known_error": "In our tests of r²SCAN on three strongly magnetic metals, the net moment's fall with pressure was within 12% of the measured one in two of them, but three times too small in YFe₂, and in 29 crystals whose d ln m/d ln V was 1 or more, another meta-GGA found no magnetic order in half, and typically differed by a factor of two in the rest."}, "notes": ["Those differ slightly, which adds to the error of any difference between the runs, and can by itself fail a check.", "The remaining notes are on the crystal's structure and ground state.", "r²SCAN puts the magnetic metals Cr, Fe and Co too low in energy beside many of their compounds, so one that has been made can seem unstable, most of all where that element is among its competing phases.", "r²SCAN can give a metal moments that are too large, or that the real one lacks, and can choose the wrong order."], "caution": "The crystal's structure or ground state is in some doubt; see the notes after the results.", "structure": {"cell": {"a": 2.785, "b": 3.403, "c": 5.592}, "sites": [["Mn", "1a", 0, 0, 0], ["Fe", "1c", 0, 0, 0.5], ["Al", "2t", 0.5, 0.5, 0.2605]], "relaxed_in": "r²SCAN", "starting_structure": "a calculated one from the Alexandria database"}, "values": {"log_moment_slope_with_log_volume": 1.07, "hydrostatic_bulk_modulus_GPa": 113}, "ground_state": {"method": "r²SCAN", "program": "dft", "energy_above_hull_meV_per_atom": 29, "magnetic_order": "antiferromagnetic"}, "notes_on_the_results": {"notes": ["With 2% less and more volume (steps of 0.02 in ln V), and the shape and atoms relaxed, in the same magnetic order, the pressure changes by +2.37 and −2.14 GPa, which is a bulk modulus of 113 GPa. Each 1% of volume changes a by 0.27%, b by 0.44% and c by 0.29%.", "The integral of the spin density's size, which is 1.51 μB per atom, changes by −2.14% when squeezed and by +2.15% when stretched, so d ln m/d ln V is 1.07.", "The remaining notes are on the crystal's structure and ground state.", "The crystal's relaxation began in space group P4/mmm with 4 atoms in the primitive cell, and didn't keep that symmetry.", "The crystal lies 29 meV per atom above another structure of this formula, one from our own calculations in space group I4/mmm.", "Against the structure on which the magnetic orders were first compared, the lowest one's relaxation strains the crystal by up to 11.0%."]}, "run_times": {"this_property": ["r²SCAN relaxation in a fixed cell, 7 runs (8 atoms, 840 k-points, spin-polarised): from 8 s (1 step) to 17 s (3 steps) on 16 vCPUs (AMD EPYC), summing to 87 s.", "r²SCAN relaxation in a fixed cell (8 atoms, 840 k-points, spin-polarised, 2 steps): 61 s on 16 vCPUs (AMD EPYC).", "Together these used 39 vCPU-minutes."]}}